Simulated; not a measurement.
{"formula": "Y6C3S2", "space_group": "C2/m", "property": "relaxed structure and formation energy", "method": {"name": "r²SCAN", "program": "dft", "known_error": "On alloys and other crystals with few anions or none in our tests, it missed measured formation enthalpies by 0.05 eV per atom and volumes by 1.5% on average. Its competing phases and elements may have used any of our builds. Put on one zero, their energies agreed within 0.13 meV per atom in nine of ten, but about one magnetic run in fifty ended in another state."}, "notes": ["A learned potential took the relaxation's first steps, and DFT finished it. No distortion of lower symmetry was looked for, except any that an order of spins or orbitals brings, so the crystal may be unstable against one.", "The hull is built from a list of measured and predicted phases of these elements, in the same method. Most of those were relaxed by a learned potential and then loosely by DFT, which in a few left the potential's cell as it was.", "In our tests the cohesive energies of 22 transition metals missed by 0.4 eV per atom on average, and a compound carries its elements' errors in proportion.", "The states at the Fermi level are averaged over about 0.1 eV.", "A label such as Y1 counts that element's sites, in the structure's order.", "The formation energy is relative to hcp Y (ferromagnetic in r²SCAN, unlike the real metal; the moments lower that metal by about 40 meV per Y atom), graphite and orthorhombic S₈.", "Our list of phases has no other structure of this formula, so none was compared."], "caution": "Some of these results are doubtful; see the notes after them.", "values": {"formation_energy_eV_per_atom": -1.234, "energy_above_hull_meV_per_atom": 0, "cohesive_energy_eV_per_atom": 6.1, "band_gap_eV": 0.0, "states_at_fermi_level_per_eV_per_atom": 0.31, "unenhanced_sommerfeld_coefficient_mJ_per_K2_per_mol_of_atoms": 0.73, "density_g_per_cm3": 4.69, "volume_Å3_per_atom": 20.38, "magnetic_order": "ferromagnetic", "kind_of_order_is_decided_in_this_method": false, "net_moment_μB_per_formula_unit": 0.81, "dimensions_of_bonding": 3, "is_polar": false, "nearest_neighbours_Å": {"Y–C": 2.46, "Y–S": 2.8}, "neighbours": {"Y1": "3 C (1 at 2.46 and 2 at 2.53 Å), 2 S at 2.81 Å and 9 Y at 3.40 to 3.76 Å", "Y2": "3 C (1 at 2.47 and 2 at 2.53 Å), 2 S at 2.80 Å and 9 Y at 3.39 to 3.76 Å", "C1": "6 Y (2 at 2.46 and 4 at 2.53 Å)", "C2": "6 Y (2 at 2.47 and 4 at 2.53 Å)", "S": "6 Y (4 at 2.80 and 2 at 2.81 Å)"}, "lowest_mixture_of_other_formulas": [{"formula": "Y2CS", "space_group": "R-3m", "share_of_atoms": 0.727, "formation_energy_eV_per_atom": -1.54, "structure_is_from": "Alexandria"}, {"formula": "Y2C", "space_group": "R-3m", "share_of_atoms": 0.273, "formation_energy_eV_per_atom": -0.418, "structure_is_from": "the Materials Project"}], "energy_above_that_mixture_meV_per_atom": 0}, "structure": {"cell": {"a": 6.389, "b": 11.059, "c": 6.7, "beta": 108.68}, "sites": [["Y", "4i", 0.2584, 0, 0.7946], ["Y", "8j", 0.2338, 0.1697, 0.2103], ["C", "2a", 0, 0, 0], ["C", "4g", 0, 0.3317, 0], ["S", "4h", 0, 0.1659, 0.5]], "relaxed_in": "r²SCAN", "before_relaxation": {"source": "a calculated one from the Alexandria database", "space_group": "C2/m", "cell": {"a": 6.396, "b": 11.071, "c": 6.714, "beta": 108.62}, "sites": [["Y", "4i", 0.2588, 0, 0.794], ["Y", "8j", 0.234, 0.1695, 0.2107], ["C", "2a", 0, 0, 0], ["C", "4g", 0, 0.3315, 0], ["S", "4h", 0, 0.166, 0.5]]}}, "notes_on_the_results": {"notes": ["Through its 3 C and 2 S, each Y shares edges with 8 Y, and corners with 9 Y (Y–C/S–Y 96 to 180°).", "The relaxed crystal is itself among the listed phases, one from Alexandria.", "The magnetic order is undecided, since no order with opposed spins was tried. DFT often gives a metal weak moments that the real one lacks, so this one's may not be real."]}, "run_times": {"relaxation_and_ground_state": ["The learned potential PET-MAD, first guess at the structure, which DFT may not use (11 atoms): 10 s on 4 vCPUs (Intel Xeon).", "r²SCAN single point, 2 runs (11 atoms): 12 s (160 k-points, light settings) and 20 s (36 k-points, spin-polarised) on 4 vCPUs (AMD EPYC).", "r²SCAN single point, 4 runs (11 atoms): from 7 s (160 k-points, spin-polarised, light settings) to 21 s (448 k-points, spin-polarised) on 16 vCPUs (AMD EPYC), summing to 47 s.", "r²SCAN relaxation, 2 runs (11 atoms): 11 s (180 k-points, 5 steps) and 18 s (192 k-points, spin-polarised, 4 steps) on 16 vCPUs (AMD EPYC).", "r²SCAN single point with band energies (11 atoms, 448 k-points, bands at 306 k-points, spin-polarised): 29 s on 16 vCPUs (AMD EPYC).", "Together these used 31 vCPU-minutes."]}}